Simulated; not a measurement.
{"film": "amorphous In–Sn–Zn oxide (In:Sn:Zn = 1:1:1)", "defect": "an oxygen vacancy", "series": "Oxygen vacancies in amorphous In–Sn–Zn oxide (In:Sn:Zn = 1:1:1), from site to site", "method": "Plane-wave PAW DFT in our DFT code, at the one k-point (¼, ¼, ¼) and at the film's own fixed lattice. r²SCAN found the structures, with the middle of a smooth cutoff at 330 eV in the searches and then at 540 eV. HSE06, DD-PBE0 and HISS are single points at those structures, at 510 eV. DD-PBE0 has 1/ε∞ = 0.256 of exact exchange, by the film's calculated ε∞, and HISS is a double range-separated hybrid. An even number of electrons was relaxed without spin, and then tested for a lower magnetic state in r²SCAN, but in the hybrids only at saddles with a narrow gap. \"HSE06, relaxed\" is no single point, but has each structure converged again in HSE06. At each charge DFT relaxed starting structures about the site, and for a full shell that stayed there a learned potential proposed more. The lowest form at the site was taken, which needn't be the lowest in the cell. Where hops were searched, it then settled, step by step, into any lower minimum that it reaches with its electrons kept, either over less than 0.2 eV or, if that minimum is no hop away, by a way no higher than its lowest hop. Values are for the settled form unless they say otherwise. A vacancy lies at that O site of the perfect film which is left over when all O are matched to those by the least movement, so it can move while trapped electrons stay on some of the same metals. An ionised one often settles at another site, and its main level then includes that move. Annealing, which wasn't done, would let an ionised one find lower sites and the glass close up further about it, and so raise its levels. Where no other start held two electrons, some moved metals or an O by 1 to 3 Å to make room for them, and how fast such a form arises is unknown. A formation energy has the Fermi level at the conduction edge, counts O from ½O₂ and H from ½H₂ at rest, and has Kumagai and Oba's correction for a charge's images. A level (q/q′) is the Fermi level at which those charges tie. Levels are counted from the same method's conduction edge in the perfect cell, with its atoms at rest, so a negative one is in the gap and a positive one in the band. That edge is at Γ, from a 2×2×2 mesh. Electrons that spread over more than a quarter of the atoms are the band's, and give no value. Atoms' shares and charges, lengths and harmonic wavenumbers are r²SCAN's. A free energy adds the ideal gas and three modes for each atom that comes or goes, and no other change in the film's vibrations or edges. To see whether the glass itself had relaxed, each full shell's form was undone, with any missing O put back in the best of up to 25 holes. A form one hop away wasn't, and may include such a gain. It's the end of one of the lowest few hops, and others may end lower. A metal counts as bonded to O and to H within 2.65 and 2.45 Å for In, 2.6 and 2.35 Å for Sn and 2.5 and 2.25 Å for Zn. A bond to O is broken or made if it passes that by 0.15 Å on both sides. Coordinates are in Å from the O, the vacant site, the H or the middle of two H.", "film's_making": "The film is modelled by 6 cubic and periodic cells of 150 atoms, with no surface and no hydrogen of their own. They're fully oxidised (In at +3, Sn at +4, Zn at +2), so no cation dopes them, and they have no carriers. A learned potential cooled each from a melt, at 30 K/ps from 1,900 to 700 K, at no pressure. Its cations began mixed at random, and cells so small can't show whether they would separate. 1 more of this film's cells was dropped for beginning to crystallise. r²SCAN relaxed the cells to zero pressure, though a cube keeps a shear stress, mostly of 1 to 2 GPa, and aged them: it put a vacancy (neutral, and +2) or a proton at each O, or a hydride beside each metal atom, relaxed, undid that and relaxed again, and kept forms that were over 0.04 eV lower with no O–O or metal–metal bond. A wider search can still find lower ones. A sputtered or ALD film isn't made so, and its structure may differ.", "known_errors": "A random sample of defects was repeated, across some tens of amorphous oxides of In or Sn with various other cations. At the same structures, 34 r²SCAN levels differed in VASP by 0.03 eV, and 70 formation energies by 0.05 (root mean squares; 2 and 4% of the gap). From each method's conduction edge, 136 levels lay on average 0.53 eV higher in r²SCAN than in the RPA with G₀W₀'s edge, and 0.38 higher in HSE06 (20 and 14% of G₀W₀'s gap). DD-PBE0's and HISS's differed from the RPA's by 2 and 4% of it (root mean squares), though their gaps are 19 and 23% wider. None of those was a one-electron level, or that of a hydroxyl's own search. The following tests are of the same methods in amorphous In–Ga–Zn oxides, and not in this film. At 34 sites r²SCAN's search was repeated with twice the effort and another seed. Of their 60 forms, 49 kept their energy within 0.05 eV. Seven came out lower, by up to 0.4 eV (about 30% of r²SCAN's gap), and four higher, by up to 0.75. Forms in five compositions were relaxed again in cells eight times as large, in r²SCAN at the lower cutoff and with no new search. Some bare vacancies then gave their electrons to the band, and fell by 0.4 to 1.5 eV (30% of r²SCAN's gap or more), so the small cell can hold forms that a film wouldn't. They were all three neutral ones whose filled level lay within 0.3 eV of the conduction edge, three of 13 from there to 0.7, and seven of nine at +1 within 0.6, but none of 13 deeper forms. With electrons kept at the defect, 39 levels moved by 0.05 eV (root mean square; 4% of that gap), and 81 formation energies by 0.06, but 20 others, in which more than five atoms move over 0.5 Å, by 0.18 (15%). Where the ionised vacancy barely stays at its site, how far it settles depends on the search. ", "lab_check": "Nothing that this method gives for defects in this film has been checked against measurements. Against six measured amorphous oxides with Sn or Mg, HSE06's gaps were on average 31% too narrow, and HISS's and DD-PBE0's 12 and 15% off (root mean squares). What follows is of the same method in oxides of In, Ga and Zn alone. We found no measured thermodynamic level or formation energy of this defect in an amorphous film, so those and their trends with composition are unchecked. In crystalline ZnO, each method makes the vacancy deep, with no stable +1 charge, as is observed. Its filled level's depth there was 32% (1.0 eV) less than its absorption peak's energy in HSE06, which misses our bar of 0.8 eV, and 9 to 11% less in DD-PBE0 and HISS. With no bar set, 53 neutral vacancies' filled levels in amorphous InGaZnO₄ were compared with the mean optical depths of states in two sorts of transistor, which were put down to vacancies only by comparison with DFT. On average HSE06's were 17 and 31% too shallow, DD-PBE0's 36 and 13% too deep, and HISS's within 15%. HSE06's gap of amorphous InGaZnO₄ is 21% under measured ones, and DD-PBE0's and HISS's are 8 to 9% over.", "cell": {"atoms": "In20 Sn20 Zn20 O90", "side_Å": 12.47, "film's_density_g/cm³": 6.49}, "site": "cell 5, site 89 (InSn2), an O that was chosen at random, apart from its cell's others", "that_O_in_the_perfect_film": {"its_metals_(and_how_many_O_each_has)": "Sn at 2.09 Å (6 O), Sn at 2.10 Å (6 O), In at 2.12 Å (5 O)", "Bader_charge_e": -1.29, "electron's_potential_energy_over_the_mean_at_O_eV": 0.49, "atoms_within_3.5_Å_xyz": "O 0.00 0.00 0.00; Sn -0.68 1.62 1.13; Sn 1.85 -0.20 0.96; In 0.60 -0.17 -2.02; O 2.39 0.35 -0.95; O 1.29 1.64 1.69; O -2.38 1.48 0.05; O -1.59 -0.56 -2.25; O -1.36 0.27 2.48; O 2.10 -2.12 0.24; O 1.30 -1.11 2.72; Sn -3.13 0.01 -1.14; O 0.24 3.41 -0.08"}, "cell's_gap_eV": {"r²SCAN": 1.17, "HSE06": 2.24, "DD-PBE0": 2.99, "HISS": 3.19, "HSE06, relaxed": 2.33}, "calculated_static_permittivity_in_the_correction": 15.0, "charges": [{"charge": "+2", "starting_structures": "26, of which 1 went to another place or bonding", "film's_change": {"furthest_move": "O by 0.49 Å"}, "atoms_within_3.5_Å_xyz": "O 2.03 0.35 -0.83; Sn 1.97 -0.31 1.09; Sn -0.76 1.82 1.35; O -1.95 1.41 -0.17; In 0.63 -0.19 -2.34; O 1.19 1.50 1.54; O -1.46 -0.63 -2.11; O -1.26 0.17 2.37; O 1.92 -2.15 0.21; O 1.26 -1.14 2.75; Sn -3.12 -0.01 -1.15", "formation_energy_eV": {"r²SCAN": 2.23, "HSE06": 2.36, "DD-PBE0": 3.04, "HISS": 3.43, "HSE06, relaxed": 2.45}, "of_which_the_images'_correction_in_r²SCAN_eV": 0.42, "a_lower_form_one_hop_away": {"hop": "the vacancy moves", "barrier_in_r²SCAN_eV": 0.31, "formation_energy_eV": {"r²SCAN": 2.04, "HSE06": 2.2, "DD-PBE0": 2.88, "HISS": 3.3, "HSE06, relaxed": 2.28}}}, {"charge": "+1", "starting_structures": "3, of which 3 gave electrons to the conduction band", "no_form": "r²SCAN found none here, and the hybrids weren't tried."}, {"charge": "0", "starting_structures": "27, of which 17 gave electrons to the conduction band", "trapped_electrons": {"of_the_highest_filled_level": "Sn with 4 O has 26% (and gains 0.91 e), In with 5 O has 6% (and gains 0.18 e)", "closest_of_those_metals": "Sn–In at 3.01 Å, against 3.23 in the perfect film"}, "film's_change": {"furthest_move": "Sn by 0.83 Å", "move_over_0.5_Å": "1 Sn", "bonds_broken": "1 Sn–O", "bonds_made": "1 In–O"}, "atoms_within_3.5_Å_xyz": "Sn 1.08 -0.46 0.70; In 0.62 -0.22 -2.27; Sn -0.78 1.85 1.31; O 2.22 0.25 -0.88; O 1.16 1.51 1.54; O -2.13 1.47 -0.09; O -1.32 0.23 2.40; O -1.55 -0.59 -2.18; O 2.00 -2.27 0.19; O 1.25 -1.15 2.66; Sn -3.15 0.03 -1.16", "trapped_electrons'_Kohn–Sham_level_eV": {"r²SCAN": -0.21, "HSE06": -0.66, "DD-PBE0": -1.34, "HISS": -1.09, "HSE06, relaxed": -0.83}, "formation_energy_eV": {"r²SCAN": 4.2, "HSE06": 4.04, "DD-PBE0": 4.08, "HISS": 4.54, "HSE06, relaxed": 4.03}}], "level_(+2/0)_from_the_conduction_edge_eV": {"r²SCAN": 0.99, "HSE06": 0.84, "DD-PBE0": 0.52, "HISS": 0.55, "HSE06, relaxed": 0.79}, "that_level_with_the_lower_forms_one_hop_away_eV": {"r²SCAN": 1.08, "HSE06": 0.92, "DD-PBE0": 0.6, "HISS": 0.62, "HSE06, relaxed": 0.87}, "stable_charge_at_the_conduction_edge,_before_any_hop": {"r²SCAN": "+2", "HSE06": "+2", "DD-PBE0": "+2", "HISS": "+2", "HSE06, relaxed": "+2"}, "those_methods_agree_on_it": true, "notes": ["At charge 0, in r²SCAN, the highest filled level lies over the conduction edge or within 0.3 eV of it, so in a larger cell the band may take its electrons.", "At charge 0, r²SCAN's search found a way under 0.2 eV high on which it gives electrons to the conduction band."], "note_on_the_runs": "A run of rough relaxations has up to four, with the time of all and the steps of the longest.", "run_times": ["rough r²SCAN relaxations of a search, in our DFT code, 20 runs (149 to 150 atoms): 109 to 809 s each on 4 vCPUs (AMD EPYC, Intel Xeon).", "relaxations with a learned potential, and not DFT, 2 runs (149 atoms): 4 to 5 s each on one shared H100.", "r²SCAN relaxation and single point, in our DFT code, 3 runs (149 to 150 atoms): 259 to 606 s each on 8 vCPUs (Intel Xeon).", "single points in HSE06, DD-PBE0, HISS, with the search for lower states, in our DFT code, 2 runs (149 atoms): 702 to 1,125 s each on 16 vCPUs (AMD EPYC, Intel Xeon).", "HSE06 relaxation and single point, in our DFT code, 2 runs (149 atoms): 378 to 715 s each on 16 vCPUs (AMD EPYC, Intel Xeon).", "the molecule O₂ in each method, in our DFT code (2 atoms): 66 s on one H200.", "r²SCAN force constants by finite differences, in our DFT code (150 atoms): 358 s on 8 vCPUs (Intel Xeon).", "single points in HSE06, DD-PBE0, HISS, with the search for lower states, in our DFT code (150 atoms): 36 s on one H100.", "HSE06 relaxation and single point, in our DFT code (150 atoms): 23 s on one H100.", "single points in r²SCAN, HSE06, DD-PBE0, HISS, with the search for lower states, in our DFT code (150 atoms): 4,268 s on 32 vCPUs (Intel Xeon).", "single points in HSE06, with the search for lower states, in our DFT code (150 atoms): 640 s on 32 vCPUs (AMD EPYC)."]}